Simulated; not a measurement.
{"formula": "GeSb2Te4", "space_group": "R3m", "property": "relaxed structure and formation energy", "method": {"name": "r²SCAN+rVV10", "program": "dft", "known_error": "On layered crystals in our tests, it missed measured formation enthalpies by 0.08 eV per atom and volumes by 1.9% on average. Its competing phases and elements may have used any of our builds. Put on one zero, their energies agreed within 0.13 meV per atom in nine of ten, but about one magnetic run in fifty ended in another state."}, "notes": ["A learned potential took the relaxation's first steps, and DFT finished it. No distortion of lower symmetry was looked for, except any that an order of spins or orbitals brings, so the crystal may be unstable against one.", "The hull is built from a list of measured and predicted phases of these elements, in the same method. Most of those were relaxed by a learned potential and then loosely by DFT, which in a few left the potential's cell as it was.", "A label such as Sb1 counts that element's sites, in the structure's order.", "The formation energy is relative to diamond Ge, rhombohedral Sb and trigonal Te.", "The relaxed crystal is itself among the listed phases, one from the Materials Project.", "Without spin–orbit coupling, a narrow gap in r²SCAN+rVV10 of a compound of Sb, Te, Hg or Tl can be too wide as well as too narrow.", "With spin–orbit coupling a gap in r²SCAN+rVV10 is usually too narrow, so it needn't be nearer the real one than the gap without."], "caution": "Some of these results are doubtful; see the notes after them.", "structure": {"cell": {"a": 4.243, "c": 41.948}, "sites": [["Ge", "3a", 0, 0, 0], ["Sb", "3a", 0, 0, 0.1452], ["Sb", "3a", 0, 0, 0.5739], ["Te", "3a", 0, 0, 0.2821], ["Te", "3a", 0, 0, 0.4379], ["Te", "3a", 0, 0, 0.7], ["Te", "3a", 0, 0, 0.8603]], "relaxed_in": "r²SCAN+rVV10", "before_relaxation": {"source": "a calculated one from the Materials Project", "space_group": "R3m", "cell": {"a": 4.309, "c": 41.691}, "sites": [["Ge", "3a", 0, 0, 0], ["Sb", "3a", 0, 0, 0.1439], ["Sb", "3a", 0, 0, 0.5725], ["Te", "3a", 0, 0, 0.2807], ["Te", "3a", 0, 0, 0.4363], ["Te", "3a", 0, 0, 0.7007], ["Te", "3a", 0, 0, 0.8591]]}}, "values": {"formation_energy_eV_per_atom": -0.097, "energy_above_hull_meV_per_atom": 15, "cohesive_energy_eV_per_atom": 2.91, "band_gap_eV": 0.25, "gap_is_direct": true, "least_direct_gap_eV": 0.25, "density_g_per_cm3": 6.3, "volume_Å3_per_atom": 31.14, "magnetic_order": "none", "formation_energy_with_spin_orbit_eV_per_atom": -0.09, "band_gap_with_spin_orbit_eV": 0.0, "states_at_fermi_level_with_spin_orbit_per_eV_per_atom": 0.007, "dimensions_of_bonding": 2, "is_polar": true, "nearest_neighbours_Å": {"Ge–Te": 2.82, "Sb–Te": 2.99}, "neighbours": {"Ge": "6 Te (3 at 2.82 and 3 at 3.26 Å)", "Sb1 and Sb2": "6 Te at 2.99 to 3.18 Å [SbTe₆ octahedron, angles 84 to 93°]", "Te1": "3 Sb at 3.00 Å and 3 Ge at 3.26 Å", "Te2": "3 Sb at 2.99 Å", "Te3": "3 Ge at 2.82 Å", "Te4": "6 Sb (3 at 3.14 and 3 at 3.18 Å)"}, "lowest_mixture_of_other_formulas": [{"formula": "GeSb6Te10", "space_group": "R-3m", "share_of_atoms": 0.607, "formation_energy_eV_per_atom": -0.123, "structure_is_by_analogy": true}, {"formula": "GeSbTe3", "space_group": "R-3", "share_of_atoms": 0.357, "formation_energy_eV_per_atom": -0.108, "structure_is_by_analogy": true}, {"formula": "Ge", "share_of_atoms": 0.036}], "energy_above_that_mixture_meV_per_atom": 15}, "measured": ["Measured on GeSb2Te4 (stable, layered, R-3m): density 6.467 g/cm³ (calculated from lattice parameters).", "Measured on GeSb2Te4 (phase not stated): formation enthalpy -92 kJ/mol.", "Measured on GeSb2Te4 (layered tetradymite-like, R-3m): formation enthalpy -79.14 kJ/mol (298 K, silver-saturated, extrapolated from 455-505 K, EMF of galvanic cells).", "Measured on GeSb2Te4 (phase not stated): formation enthalpy -92 kJ/mol, or -0.136 eV/atom."], "notes_on_the_results": {"notes": ["The values with spin–orbit coupling rest on a further run, with no atom moved. All the others leave it out. The states at the Fermi level that it has with the coupling are averaged over about 0.1 eV, and the mesh of k-points doesn't resolve so few.", "With a gap as narrow as this crystal's, r²SCAN+rVV10 can put the wrong valley lowest, as it does in Ge.", "Through its 6 Te, Ge shares edges with 6 Ge and 3 Sb, and corners with 3 Sb. Through its 6 Te, Sb1 shares edges with 9 Sb, and corners with 3 Sb (Sb–Te–Sb 179°). Through its 6 Te, Sb2 shares edges with 3 Ge and 9 Sb, and corners with 3 Ge and 3 Sb (Sb–Te–Sb 179°).", "The strongest bonds, judged by their lengths, form layers, and the shortest contact between those is Te–Te at 3.86 Å.", "Another structure of this formula, one from Alexandria in space group R-3m, lies 7 meV per atom below the crystal. That structure has a formation energy of −0.105 eV per atom and 30.9 Å³ per atom, and is listed with 7 atoms in its primitive cell. On its own mesh of k-points, that structure's gap is 0.6 eV in r²SCAN+rVV10 (a full calculation, which looks between those k-points, may find it up to 1 eV narrower, or closed).", "No moments survive from a start with parallel spins.", "The band gap is direct, at the zone-boundary point k = (0, 0, 1.5). Here k is in the reciprocal axes of the conventional cell.", "With spin–orbit coupling any gap is at most 0.01 eV."]}, "run_times": {"relaxation_and_ground_state": ["r²SCAN+rVV10 single point, 2 runs (7 atoms): 5 s (64 k-points) and 13 s (49 k-points, spin-polarised) on 4 vCPUs.", "r²SCAN+rVV10 relaxation, 2 runs (7 atoms): 28 s (100 k-points, 9 steps) and 36 s (196 k-points, 8 steps) on 4 vCPUs (Intel Xeon 6975P-C).", "r²SCAN+rVV10 single point with band energies (7 atoms, 121 k-points, bands at 88 k-points): 9 s on 16 vCPUs (Intel Xeon).", "r²SCAN+rVV10 single point with band energies, 2 runs (7 atoms, 121 k-points): 10 s (bands at 3 k-points) and 23 s (bands at 31 k-points) on 4 vCPUs (Intel Xeon).", "r²SCAN+rVV10+SOC single point with band energies (7 atoms, 64 k-points, bands at 9 k-points): 31 s on 4 vCPUs (Intel Xeon 6975P-C).", "r²SCAN+rVV10+SOC single point with density of states (7 atoms, 100 k-points, 800-point k-mesh for the density of states): 87 s on 16 vCPUs (AMD EPYC).", "Together these used 35 vCPU-minutes."]}}